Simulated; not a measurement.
{"material": "amorphous Si₇₃H₂₇ at 2.068 g/cm³", "nominal_atomic_percent": {"H": 27.0, "Si": 73.0}, "how_its_cells_were_made": "Learned potentials (NEPs) cooled 6 melts of about 126 atoms (starting temperature 2000 to 2400 K) at 4.5 to 21 K/ps, at the stated density. Of several coolings of each, the amorphous one of lowest energy was annealed by the learned potential PET-MAD. The amorphous ones were 6 from NEP89. VASP, in r²SCAN+rVV10 without spin, then relaxed each glass's atoms at 0 K. Springs hindered gas molecules from forming while it was hot. The density is an input. So fast a quench leaves far more dangling bonds than a real film has, and the composition may really crystallise or unmix.", "cell": "Number 3 of 6. One cell's values scatter about the glass's.", "atoms_in_the_cell": {"H": 34, "Si": 92}, "structure": {"method": "A learned potential's quench, last relaxed in r²SCAN+rVV10 by our DFT code.", "cubic_cell_side_angstrom": 12.81, "positions_angstrom": {"H": [[6.38, 7.31, 12.3], [6.99, 11.24, 4.88], [5.38, 6.51, 3.78], [8.6, 7.0, 0.92], [10.11, 6.77, 4.12], [5.82, 4.96, 7.46], [0.56, 7.75, 7.92], [0.86, 6.98, 12.6], [8.46, 10.23, 7.16], [7.63, 9.0, 8.69], [6.41, 12.13, 6.31], [8.03, 0.5, 5.56], [10.3, 10.37, 5.02], [3.9, 8.22, 10.2], [7.05, 5.93, 9.04], [11.53, 7.08, 12.64], [7.83, 6.27, 3.55], [2.67, 4.22, 10.05], [11.49, 8.52, 1.79], [8.5, 7.99, 11.84], [5.95, 8.25, 3.38], [7.48, 6.71, 6.97], [12.78, 8.47, 9.76], [0.22, 6.86, 1.6], [10.87, 7.69, 7.43], [6.2, 8.28, 5.51], [0.06, 9.26, 5.56], [5.87, 7.63, 9.5], [0.71, 10.77, 2.07], [12.33, 7.82, 4.68], [9.36, 8.41, 2.97], [1.23, 8.49, 2.47], [10.42, 8.68, 10.13], [11.84, 6.62, 10.49]], "Si": [[11.47, 1.99, 8.63], [0.13, 6.46, 4.58], [5.62, 3.78, 10.63], [12.15, 5.06, 6.23], [11.02, 5.57, 9.84], [9.13, 4.95, 11.09], [12.6, 5.7, 2.41], [12.46, 10.23, 12.1], [8.67, 5.57, 0.53], [10.59, 6.23, 7.59], [6.3, 12.72, 9.26], [8.97, 11.58, 2.63], [12.56, 3.83, 9.64], [2.11, 12.5, 8.52], [10.65, 4.68, 1.57], [3.38, 4.42, 3.52], [9.73, 3.71, 3.46], [9.38, 0.19, 6.12], [2.15, 10.12, 7.62], [10.1, 1.16, 10.28], [5.16, 11.07, 2.51], [0.66, 1.99, 2.52], [2.49, 4.33, 0.06], [7.73, 2.79, 2.53], [9.17, 9.06, 12.62], [0.35, 1.69, 4.82], [2.76, 10.64, 9.85], [6.15, 8.86, 8.71], [2.55, 12.49, 12.75], [12.59, 12.73, 8.73], [7.48, 4.59, 9.51], [2.83, 3.11, 7.7], [5.75, 0.4, 7.09], [2.47, 6.52, 4.53], [2.94, 7.09, 10.24], [5.63, 8.42, 0.16], [1.43, 1.29, 11.39], [0.61, 3.37, 11.82], [4.95, 3.62, 0.08], [2.39, 0.57, 2.12], [5.71, 1.38, 12.72], [10.47, 11.75, 4.44], [11.45, 2.92, 0.27], [6.66, 4.6, 1.48], [3.44, 7.09, 6.56], [8.54, 5.74, 6.58], [5.15, 1.51, 10.45], [9.51, 2.78, 11.79], [4.33, 5.09, 7.44], [3.79, 10.4, 5.97], [4.98, 5.8, 2.52], [4.82, 12.11, 0.42], [3.54, 12.64, 6.65], [6.3, 1.54, 3.91], [11.37, 8.48, 0.31], [5.22, 8.66, 6.57], [11.51, 12.17, 0.23], [2.66, 1.71, 5.53], [1.01, 4.65, 7.84], [8.03, 1.71, 0.45], [8.03, 3.59, 7.35], [2.62, 8.23, 2.92], [3.95, 1.89, 3.4], [0.15, 10.46, 6.43], [11.45, 10.79, 8.12], [5.15, 10.7, 9.75], [11.29, 3.14, 5.18], [3.82, 7.39, 1.12], [9.01, 5.79, 4.32], [12.17, 0.24, 11.0], [3.31, 10.28, 3.72], [9.24, 11.35, 7.74], [9.16, 12.47, 0.52], [12.76, 12.17, 4.8], [6.9, 12.09, 3.65], [2.28, 6.59, 12.41], [3.9, 5.03, 9.75], [8.63, 9.35, 2.09], [11.44, 1.15, 1.79], [1.49, 4.12, 2.15], [8.22, 11.01, 11.78], [1.77, 6.92, 8.21], [10.0, 2.3, 6.88], [8.54, 12.23, 9.78], [2.01, 10.24, 12.11], [6.36, 9.09, 2.23], [6.29, 2.45, 6.11], [2.94, 1.56, 9.62], [1.44, 11.52, 3.14], [5.9, 10.5, 11.92], [11.69, 9.46, 10.01], [4.23, 3.54, 5.65]]}}, "density": {"method": "It's an input.", "g_per_cm3": 2.07}, "pressure": {"method": "The static pressure at that density, in r²SCAN+rVV10 by our DFT code.", "known_error": "It was within 1.5 GPa of VASP's in 19 films. It depends on the quench, and isn't a prediction of a deposited film's stress.", "gpa": 1.8}, "thermal_conductivity": {"method": "Calculated by the harmonic theory of Allen and Feldman, in r²SCAN+rVV10 without spin, by our plane-wave PAW DFT code. That relaxed the cell's atoms again at its volume, to 0.003 eV/Å, and found its force constants by perturbation theory, at 500 eV and the k-point (¼, ¼, ¼). They were interpolated to 4×4×4 wavevectors, with the long-ranged forces of the Born charges. A mode's diffusivity sums its couplings to the others by the heat flux, and we gave that sum's delta function a Gaussian's standard deviation of 1.1 meV, which is four spacings of the lower half of the modes. The modes have Bose–Einstein statistics, and the structure is frozen at every temperature. Anharmonicity, the long free paths of sound waves, any electrons' heat and a film's interfaces are left out.", "known_error": "It failed its check, and can read far too low. For 17 films of silicon nitride, silicon and carbon at room temperature, it gave a median 0.7 of the measured value, and 0.4 to 1.0 for eight in ten. It told them apart no better than one constant does. Hydrogenated silicon came out at a third of the measured value, and a bulk diamond-like carbon at under a tenth. Three carbon films read 0.8 to 1.5 at room temperature, and 0.4 to 0.9 at 100 K.", "cautions": ["Some of these results are doubtful; see the notes after them."], "at_300_k_w_per_m_k": 0.557, "along_x_y_and_z_at_300_k_w_per_m_k": [0.646, 0.39, 0.635], "by_temperature_w_per_m_k": {"100 K": 0.347, "150 K": 0.442, "200 K": 0.498, "250 K": 0.534, "300 K": 0.557, "400 K": 0.583, "500 K": 0.597, "600 K": 0.605}, "notes_on_the_results": {"cautions": ["In this cell, halving or doubling the Gaussian changes the value at 100 K by 12%."]}}, "dielectric_response": {"method": "Perturbation theory in r²SCAN+rVV10 by our DFT code, on a shifted 2×2×2 mesh, with the ions' part from the harmonic modes at Γ. One soft mode can dominate that part in a cell.", "known_error": "These weren't checked against measurements, and defect levels in a quenched cell's gap can inflate them. In 16 cells the electronic constant was a median 7% above that of a method in VASP, and the static one 11%.", "electronic_dielectric_constant": 13.6, "static_dielectric_constant": 15.3, "mean_born_charges_e": {"H": -0.61, "Si": 0.22}}, "run_times": ["r²SCAN+rVV10 relaxation, perturbation theory with a field and Allen–Feldman sums in our DFT code (126 atoms): 1,931 s on 16 vCPUs (AMD EPYC)."]}